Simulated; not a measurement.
{"formula": "Ba3LaS4", "space_group": "P2/c", "property": "Seebeck coefficient against doping and temperature", "of": {"carriers": "electrons"}, "method": {"name": "Boltzmann equation at a constant relaxation time, on HSE06's bands with spin–orbit coupling, as our own script fitted them to its levels and r²SCAN's", "program": "The DFT code and BoltzTraP2 26.3.1", "known_error": "In our tests on five undoped semimetals at 300 K, it had the wrong sign in two, and missed the measured coefficients by 8 to 79 μV/K, while it gave another, Fe₂VAl, a false gap of about 1 eV. In later tests with the DFT code on ScAs and WSi₂, whose bands overlap by over 1 eV, it had the right signs, and missed their small coefficients by up to 7 μV/K. Our only test on a doped crystal whose bands overlap by over 0.1 eV in r²SCAN was Cu₃SbSe₄, which is really a semiconductor, and there it missed measured coefficients by up to 370 μV/K."}, "notes": ["Each mass is that of one parabolic band with as many electrons and the same conductivity or Seebeck coefficient. Those are of the electrons alone, and count the undoped crystal's own among them.", "The values without an axis are for grains of all orientations side by side. In so low a symmetry the axes are the conductivity's principal ones, which are found anew at each doping and temperature.", "While one sign of carrier conducts, the coefficient depends on how the relaxation time changes with energy, and not on its length. The second set of values has scattering in proportion to the density of states, which in doped crystals missed measurements by more, nearly always falling short, and sometimes had the wrong sign. Among undoped semimetals it had the measured sign in CoSi, NbP, NbAs, TaAs and ScAs, but on r²SCAN's bands not in Fe₂VAl.", "Doping only moves the Fermi level in the static crystal's bands, which is crude at 10²¹ per cm³. Phonon drag and polarons are left out, and whether the crystal can be so doped or so heated isn't calculated."], "caution": "Some of these results are doubtful; see the notes after them.", "structure": {"cell": {"a": 7.665, "b": 8.827, "c": 7.601, "beta": 109.54}, "sites": [["Ba", "2e", 0, 0.1236, 0.25], ["Ba", "2e", 0, 0.6241, 0.25], ["Ba", "2f", 0.5, 0.376, 0.25], ["La", "2f", 0.5, 0.8767, 0.25], ["S", "4g", 0.2599, 0.361, 0.5128], ["S", "4g", 0.271, 0.1153, 0.9983]], "relaxed_in": "r²SCAN+rVV10", "starting_structure": "a calculated one from the Alexandria database"}, "values": {"seebeck_coefficient_microvolt_per_K": null}, "ground_state": {"method": "r²SCAN+rVV10", "program": "dft", "energy_above_hull_meV_per_atom": 30, "magnetic_order": "none"}, "notes_on_the_results": {"notes": ["The interpolation misses further points by about 18 meV, which is more than our check allows. So the figures are only a guide, and aren't counted as this crystal's values.", "The bands are r²SCAN's, corrected by a fit to HSE06's own levels at 48 k-points. Near the edges the fit misses a point that is left out of it by about 12 meV, on average.", "The bands have an overlap of 1.36 eV, against an overlap of 1.23 eV in r²SCAN with spin–orbit coupling. A narrow gap or an overlap can change much with the method, and these results with it. HSE06 was made self-consistent on a thin k-mesh, which can widen a narrow gap by about 0.05 eV. HSE06 places f bands only roughly, so these results would be unreliable if the narrow f bands of La lay near a band edge, which this calculation doesn't tell.", "Within 0.3 eV of their bottom, the conduction bands have minima at the zone-boundary point k = (0.5, 0, −0.5) (one valley). Here k is in the reciprocal axes of the conventional cell. Valleys with a barrier of under 15 meV between them count as one.", "BoltzTraP2 interpolated the bands from 703 k-points that symmetry leaves distinct, and misses further points in and around the overlap by about 18 meV.", "If the real crystal has a gap, even HSE06 may leave it too narrow or closed, since the structure was relaxed without one, which can move the bonds that set it.", "The undoped crystal's own electrons and holes change the coefficient by 10 μV/K or more up to 10²¹ per cm³ at 300 K, up to 10²¹ at 600 K and up to 10²¹ at 900 K, and the second set's often at heavier doping and lower temperature too. Those values hang on the overlap, and on giving electrons and holes the same relaxation time.", "The undoped values hang on the overlap, and the coefficient above all on the assumption that electrons and holes have the same relaxation time.", "The highest power factor is sought among the dopings of 10¹⁷ to 10²¹ per cm³ that give the coefficient the carriers' own sign, and leave the Fermi level within 0.5 eV of the overlap. At 300, 600 and 900 K it is still rising at one of those limits. At 300, 600 and 900 K its coefficient is under 100 μV/K in size, so the carriers' own conduction of heat would leave a poor thermoelectric."]}, "run_times": {"this_property": ["r²SCAN single point (16 atoms, 3×3×3 k-mesh): 20 s on 4 vCPUs (Intel Xeon).", "r²SCAN single point (16 atoms, 192 k-points): 8 s on 16 vCPUs (AMD EPYC).", "r²SCAN single point with band energies (16 atoms, 5×5×5 k-mesh, bands at 158 k-points): 35 s on 16 vCPUs (Intel Xeon).", "r²SCAN+SOC single point with band energies, 12 runs (16 atoms, 120 k-points): from 19 s (bands at 6 k-points) to 4.5 min (bands at 88 k-points) on 16 vCPUs, summing to 22 min.", "Gaussian-process model of a hybrid's correction to the bands, 4 runs: 1 to 2 s each on 4 vCPUs (AMD EPYC), summing to 6 s.", "HSE06+SOC single point with band energies, 3 runs (16 atoms, 8 k-points, light settings): from 86 s to 4.2 min (both of those: bands at 12 k-points) on 16 vCPUs, summing to 9.1 min.", "BoltzTraP2, band interpolation and Boltzmann transport (16 atoms, 20 bands, 703 irreducible k-points): 18 s on 4 vCPUs (AMD EPYC).", "BoltzTraP2, band interpolation and search for valleys (16 atoms, 20 bands, 703 irreducible k-points): 9 s on 4 vCPUs (AMD EPYC).", "Together these used 8.4 vCPU-hours."]}}